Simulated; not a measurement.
{"step": "CH2CH* → CH2C* + H*", "face": "tetragonal MoSi₂(110)", "about": "Part of a network of reactions for the thermal atomic layer deposition of MoSi2 on itself. The slab was cut from the crystal at rev-vdW-DF2's lattice (a = 3.215, c = 7.867 Å), and is 6.8 Å thick, with its lowest 50% of atoms held and Mo and Si outermost. In rev-vdW-DF2 its surface energy is 8% above that of the lowest face that was tried, (112), at chemical potentials midway between those of the film's equilibria with its two neighbouring solids. In rev-vdW-DF2's tests of this slab with Cl, CO and an adatom, a finer k-mesh than the energies' moved an energy of adsorption by up to 0.005 eV (0.2%), a wider cell (where the site was the same) by 0.007 eV (0.3%), and more held layers by 0.04 eV (2.1%), where the percentages are of those energies' mean size. The film is taken to be this form of the crystal, though it may grow in another, or be amorphous.", "method": "Plane-wave PAW DFT in our DFT code. rev-vdW-DF2 made the structures and vibrations, from starts that learned potentials proposed, and r²SCAN+rVV10, optB88-vdW and RPBE are single points on those structures. optB88-vdW is close kin to rev-vdW-DF2, so their agreement shows little, and RPBE has no dispersion, so it binds large fragments too weakly. A star marks what is adsorbed. Each fragment is alone in its cell on a clean face, where a film that grows is crowded and rough. Energies are electronic, with no zero-point energy unless they say so. The slab is Mo28Si56, with its lowest 42 atoms held, in a cell of 1.25 nm² by 25 Å, with a dipole correction. Its k-mesh is 2×2 shifted for structures and 3×3 for energies, which are extrapolated from a Gaussian smearing of 0.2 eV. Each energy had a search for lower electronic states. rev-vdW-DF2's also tested for a magnet, and the other methods have spin only where it found one. Wavenumbers are with the slab held still, so by the reduced mass the stretch of a bond to one of its atoms is too low, by up to about half where that atom is much the lighter. Reactants and products are each at their lowest found, and apart, from runs that aren't among those timed here. Atoms count as bonded within 1.22 times the sum of their covalent radii plus 0.1 Å, and hollows of different stacking aren't told apart.", "search": "The learned potential PET-MAD began 18 scans and 40 guesses with the bonds half made, and refined the lowest, which it also tried at 24 other places. Another learned potential climbed from 32 copies of the lowest tops. DFT tried 2 of the lowest paths, and a lower one may exist. Moves between sites and conformers are taken to be faster than the step. One calculator jumped between all these structures, which is the likely cause of any warning on its trajectory's energy.", "known_errors": ["Against 15 barriers of small molecules on Ru, Rh, Ir and NiAl, derived from measurements (three are those of functionals that match molecular beams, one of them RPBE), the mean absolute error was 0.41 eV (46% of the mean size) in rev-vdW-DF2, 0.50 (55%) in r²SCAN+rVV10, 0.35 (39%) in optB88-vdW and 0.16 (18%) in RPBE. On average rev-vdW-DF2 put the 7 from the gas 0.56 eV (77%) too low, the 5 splittings on the surface 0.29 eV (31%) too low and the 3 recombinations 0.28 eV (22%) too high. In rev-vdW-DF2, 29 differences between them of over 0.2 eV (0.87 on average) were 58% off, and 86% had the right sign. So rev-vdW-DF2 missed our pass mark (0.2 eV and 25%, with differences under 50% off and 85% right in sign). RPBE met it. Trends between faces are barely tested. No measured case had a halogen, a precursor or a large ligand, or was on Mo or a silicide.", "A random 162 steps were searched again on PET-MAD alone, about three times as hard and from another seed. In rev-vdW-DF2 its top was over 0.1 eV lower (about 14% of a typical barrier) in 24, and that much higher in 11. Only 10 of the lower ones were converged saddles that lead to the products, and those were at most 0.5 eV lower.", "As a test of the program alone, VASP made r²SCAN+rVV10 single points on the same structures for 1099 steps of smaller fragments without spin. Its barriers differed from our DFT code's by a mean 0.004 eV (0.6% of their mean size), and by at most 0.03."], "outcome": "The top is a saddle that was converged on DFT's forces, with a negative curvature along its mode. DFT relaxations from its two sides gave the structures before and after it. Those could stop at 0.05 eV/Å, so either may be a shelf and no true minimum.", "top_above_the_reactants_eV": {"rev-vdW-DF2": 0.53, "r²SCAN+rVV10": 0.5, "optB88-vdW": 0.59, "RPBE": 0.71, "range": "0.21 eV, 36% of their mean size (0.09 eV without RPBE)"}, "reaction_energy_eV": {"rev-vdW-DF2": -0.29, "r²SCAN+rVV10": -0.32, "optB88-vdW": -0.29, "RPBE": -0.19, "range": "0.13 eV, 48% of their mean size (0.03 eV without RPBE)", "signs": "agree"}, "rates": {"about": "By transition-state theory, at kT/h over the highest in free energy of the top and the two sides, with no tunnelling, diffusion or count of equivalent paths. Where two fragments meet, a constant is per site, and is to be multiplied by both coverages. The adsorbate's atoms vibrate harmonically on a rigid slab, with imaginary modes and those under 50 cm⁻¹ raised to that, which understates the entropy of what is loosely bound.", "°C": [200, 300, 400], "forward": {"rev-vdW-DF2_zero_point_change_to_the_top_eV": -0.16, "rev-vdW-DF2_prefactor_over_the_top_at_300_°C_per_s": "7.8e+12", "log10_rate_constant_per_s": {"rev-vdW-DF2": [8.8, 9.6, 10.1], "r²SCAN+rVV10": [9.2, 9.9, 10.4], "optB88-vdW": [8.2, 9.1, 9.7], "RPBE": [7.0, 8.1, 8.9], "range": [2.2, 1.8, 1.5], "range_without_RPBE": [1.0, 0.8, 0.7]}}, "backward": {"rev-vdW-DF2_zero_point_change_to_the_top_eV": -0.01, "rev-vdW-DF2_prefactor_over_the_top_at_300_°C_per_s": "3.8e+12", "log10_rate_constant_per_s": {"rev-vdW-DF2": [4.0, 5.5, 6.5], "r²SCAN+rVV10": [4.0, 5.5, 6.5], "optB88-vdW": [3.4, 5.0, 6.1], "RPBE": [3.1, 4.8, 6.0], "range": [0.9, 0.7, 0.5], "range_without_RPBE": [0.6, 0.5, 0.4]}}}, "in_rev-vdW-DF2": {"apart": {"CH2CH*": "C to 1 Mo and 1 Si; C to 1 Mo", "CH2C*": "C to 1 Mo and 2 Si; C to 1 Mo", "H*": "H to 1 Mo"}, "along_the_path": {"before": {"eV_against_the_top_on_the_structures_mesh": -0.09, "parting_C1–H2_Å": 1.18, "bonded": "C to 2 Mo and 2 Si; H to 1 Mo; C to 1 Mo"}, "top": {"eV_against_the_top_on_the_structures_mesh": 0.0, "parting_C1–H2_Å": 1.48, "bonded": "C to 2 Mo and 2 Si; H to 1 Mo; C to 1 Mo"}, "after": {"eV_against_the_top_on_the_structures_mesh": -0.76, "parting_C1–H2_Å": 3.07, "bonded": "C to 2 Mo and 2 Si; H to 1 Mo; C to 1 Mo"}}, "at_the_top": {"bonds_to_the_slab_Å": {"C1–Si(s)": [1.9, 1.9], "C1–Mo(s)": [2.42, 2.5], "H2–Mo(s)": [1.86], "C3–Mo(s)": [2.35]}, "own_bonds_Å": {"C1–C3": 1.47, "C3–H4": 1.09, "C3–H5": 1.1}, "bader_charge_e": -1.72, "bader_charges_e": {"C1": -1.44, "H2": -0.12, "C3": -0.19, "H4": 0.02, "H5": 0.01}, "work_function_eV": {"clean": 4.45, "with_it": 4.53}, "d_band_centre_of_the_bonded_atoms_when_clean_eV": -0.11, "largest_move_of_a_slab_atom_Å": 0.26, "wavenumbers_cm-1": "876i 207 238 388 511 514 610 670 853 1047 1115 1417 1539 2977 3054", "structure_Å": "C1 0.00 0.00 1.01; H2 -1.27 -0.46 1.61; C3 1.01 0.39 2.00; H4 1.46 -0.41 2.60; H5 0.83 1.32 2.56; Si(s) -0.43 1.50 -0.07; Si(s) 0.50 -1.48 -0.06; Mo(s) 2.14 0.77 -0.04; Mo(s) -2.04 -0.73 -0.06"}}, "run_times": ["a search for a fragment's poses with the learned potential PET-MAD (89 atoms): 202 s on 16 vCPUs (AMD EPYC).", "a search for a step's saddles with the learned potential PET-MAD (89 atoms): 443 s on 16 vCPUs (AMD EPYC).", "rev-vdW-DF2 search for a saddle and its ends in our DFT code, with the learned potential PET-MAD choosing the steps (89 atoms): 696 s on 16 vCPUs (Intel Xeon).", "rev-vdW-DF2 relaxation of a slab in our DFT code (84 atoms): 23 s on 16 vCPUs (AMD EPYC).", "rev-vdW-DF2 single point on a slab in our DFT code, with a search for lower electronic states, 3 runs (84 to 89 atoms): 23 to 823 s each on 16 vCPUs (AMD EPYC, Intel Xeon).", "r²SCAN+rVV10 single point on a slab in our DFT code, with a search for lower electronic states, 2 runs (84 to 89 atoms): 89 to 122 s each on 16 vCPUs (AMD EPYC).", "optB88-vdW single point on a slab in our DFT code, with a search for lower electronic states, 2 runs (84 to 89 atoms): 34 to 47 s each on 16 vCPUs (AMD EPYC).", "RPBE single point on a slab in our DFT code, with a search for lower electronic states, 2 runs (84 to 89 atoms): 34 to 37 s each on 16 vCPUs (AMD EPYC, Intel Xeon).", "searches for saddles and their ends with a learned potential, and not DFT (89 atoms): 19 s on one shared H100.", "rev-vdW-DF2 force constants of an adsorbate by finite differences in our DFT code (89 atoms): 781 s on 16 vCPUs (Intel Xeon)."]}